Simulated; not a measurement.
{"formula": "Ta2Se", "space_group": "P4/nmm", "property": "phonon-limited electrical resistivity", "method": {"name": "Harmonic phonons and their coupling to the electrons by linear response in r²SCAN, without spin–orbit coupling, and then the Boltzmann equation, whose result our own script scales to the converged plasma energy", "program": "dft", "known_error": "In our tests it gave 0.35 to 1.6 times the measured resistivities of 37 compounds, and typically 0.85 times."}, "notes": ["The mesh of phonons stands for a supercell 18 Å wide. The electrons' smearing of 0.4 eV, with which the phonons were calculated, can hide a weak charge-density wave. For the sums over the Fermi surface, the phonons and their coupling were interpolated onto a much denser mesh.", "The resistivity that is given without an axis is the inverse of the conductivity's mean over directions, the mean free path is a mean too, and the plasma energy a root mean square.", "In our tests on 20 superconductors, λ in r²SCAN was typically 1.5 times the value inferred from experiment."], "caution": "Some of these results are doubtful; see the notes after them.", "values": {"resistivity_300K_microohm_cm": 140, "resistivity_by_axis_300K_microohm_cm": {"a": 110, "c": 360}, "resistivity_rise_300K_percent_per_K": 0.35, "resistivity_77K_microohm_cm": 27, "resistivity_of_8nm_wire_along_best_of_three_axes_300K_microohm_cm": 130, "current_weighted_mean_free_path_300K_nm": 2.4, "drude_lifetime_300K_fs": 4.6, "electronic_thermal_conductivity_by_wiedemann_franz_300K_W_per_m_K": 5.2, "plasma_energy_eV": 2.7, "plasma_energy_by_axis_eV": {"a": 3.1, "c": 1.7}, "root_mean_square_fermi_speed_1e6_m_per_s": 0.27, "states_of_both_spins_at_fermi_level_per_eV_per_atom": 0.78, "electron_phonon_coupling_lambda": 1.12, "transport_electron_phonon_coupling": 1.03, "phonon_energy_below_which_half_of_the_transport_coupling_lies_meV": 12, "phonon_energy_below_which_half_of_the_resistivity_at_77K_lies_meV": 10}, "measured": ["Measured: electron–phonon coupling constant 0.61 (layered tetragonal, tP6, ceramic, by McMillan's formula, heat capacity with McMillan equation)."], "structure": {"origin_choice": 2, "cell": {"a": 3.367, "c": 9.983}, "sites": [["Ta", "2c", 0.25, 0.25, 0.0763], ["Ta", "2c", 0.25, 0.25, 0.7605], ["Se", "2c", 0.25, 0.25, 0.3606]], "relaxed_in": "r²SCAN+rVV10", "starting_structure": "a measured one from the Crystallography Open Database"}, "ground_state": {"method": "r²SCAN+rVV10", "program": "dft", "energy_above_hull_meV_per_atom": 0, "magnetic_order": "none"}, "notes_on_the_results": {"notes": ["The values aren't for the structure given, but for the one to which it relaxes again in r²SCAN without dispersion forces, where its volume is 3.5% larger and its cell's proportions change by 3%.", "The density of states is averaged over much less than 0.1 eV, and a mean over that range differs from it.", "In μΩ cm, the resistivity is 1207 times the transport coupling, λ_tr, over the square of the plasma energy in eV, times 0.98 for how fully 300 K excites the phonons, and times 0.87 for the rest: the current favours the states that scatter least, and the bands change within kT of the Fermi level. The rise with temperature and the value at 77 K are by Ziman's formula, which at 77 K lay 10 to 80% above the full Boltzmann equation in our tests.", "The mean free path is so short that a real crystal's resistivity would begin to saturate, below the value given. The wire is a square one along a, the best of three directions at right angles, whose walls scatter every electron diffusely. Wires in other directions may differ: in our two tests on cubic metals, they gave up to 7% more in NiAl, and about twice as much in ReO₃.", "The mean free path isn't scaled to the converged plasma energy, and its convergence with the mesh for the Fermi surface wasn't checked. With an eighth of the points on the mesh for the Fermi surface, the resistivity comes out 8% lower, and changes by up to 8% along single directions, and the wire's differs by 12%. That is usually mostly the coarser mesh's own error, and no error bar. The full mesh's density of states is within 3% of the converged one. There were 2 runs, in which the phonons' mesh, the k-points and the Fermi surface's mesh stood for supercells of the following widths. At 13, 27 and 81 Å, some phonons came out imaginary between the calculated wavevectors. The run at 18, 35 and 106 Å gave this result. Since another run had very soft or imaginary phonons, the crystal may be nearly unstable, and the result is rougher than usual. At q = (0, 0, 0.5) and q = (0.5, 0.5, 0.5) in the reciprocal axes of the cell that is given, where a distortion would double the primitive cell, the phonons are merely interpolated, so an instability there could be missed.", "The Fermi level lies on a narrow peak, where the density of states is 27% above its mean over about 0.2 eV either way. The smeared phonons don't feel that peak, and scattering would wash it out, so λ may be too high. Spin–orbit coupling is left out, which may matter with Ta.", "The remaining notes are on the crystal's structure and ground state.", "Learned potentials relaxed some other structures of this formula and put them higher, and DFT didn't calculate them, so one may still be lower."]}, "run_times": {"this_property": ["r²SCAN single point (6 atoms, 100 k-points): 6 s on 4 vCPUs (AMD EPYC).", "r²SCAN relaxation (6 atoms, 324 k-points, 6 steps): 11 s on 4 vCPUs (AMD EPYC).", "r²SCAN relaxation (6 atoms, 726 k-points, 6 steps): 11 s on 16 vCPUs (AMD EPYC).", "r²SCAN DFPT electron–phonon coupling with its ground state, Boltzmann resistivity and Eliashberg equations, stopped early after an imaginary phonon (6 atoms, 128 k-points, 16-point q-mesh): 17 min on 16 vCPUs (AMD EPYC).", "r²SCAN DFPT electron–phonon coupling with its ground state, Boltzmann resistivity and Eliashberg equations (6 atoms, 288 k-points, 36-point q-mesh, 7,776-point fine k- and q-mesh): 59 min on 60 vCPUs (Intel Xeon).", "Together these used 64 vCPU-hours."]}}